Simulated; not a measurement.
{"formula": "Rb2O", "space_group": "Fm-3m", "property": "relaxed structure and ground state", "method": {"name": "HSEsol", "program": "dft", "in_general": "The crystal is relaxed with density functional theory in a plane-wave PAW code, using HSEsol, a hybrid of PBEsol with a quarter of exact exchange at short range, with spin. DFT starts from a learned potential's guess (PET-MAD or PET-OMat) where that lies near the starting structure, and from the starting structure too where the guess goes far. A few collinear magnetic orders are tried wherever a moment survives, and the relaxation keeps the starting symmetry unless such an order lowers it. All this is at 0 K, for perfectly ordered crystals, without zero-point energy, spin–orbit coupling, a Hubbard U or long-range dispersion forces. Here r²SCAN relaxes each crystal first and searches its magnetic orders. HSEsol then relaxes it again on a coarser k-mesh, and its energy is corrected to the usual mesh by the change that r²SCAN shows between the two. In HSE06, where we tested it, that leaves an error of about 2 meV per atom in an insulator, and up to 20 in a metal. Where both functionals give a crystal no moments and a gap of over 0.15 eV, and r²SCAN shows that the coarser mesh displaces its structure, that is corrected in the same way.", "caveats": ["HSEsol keeps HSE06's screening length, which HSE06's authors chose partly by its agreement with 13 solids' measured band gaps, and this crystal may have been among them."]}, "structure": {"cell": {"a": 6.648}, "sites": [["Rb", "8c", 0.25, 0.25, 0.25], ["O", "4a", 0, 0, 0]], "relaxed_in": "HSEsol", "starting_structure": "a measured one from the Crystallography Open Database", "before_relaxation": {"space_group": "Fm-3m", "cell": {"a": 6.74}, "sites": [["Rb", "8c", 0.25, 0.25, 0.25], ["O", "4a", 0, 0, 0]]}}, "values": {"volume_Å3_per_atom": 24.48, "density_g_per_cm3": 4.23, "formation_energy_eV_per_atom": -0.931, "band_gap_eV": 2.78, "least_direct_gap_eV": 3.55, "magnetic_order": "none"}, "measured": ["Measured at an unlisted temperature: a = 6.740 Å (Wyckoff, Crystal Structures, volume 1, 1963; COD 9009067). The relaxed volume is 4.0% smaller."], "notes_on_the_results": {"notes": ["Relaxed Rb₂O: space group Fm-3m, 3 atoms in the primitive cell, 24.48 Å³ per atom, 4.23 g/cm³", "Neighbours: Rb has 4 O at 2.88 Å [RbO₄ tetrahedron]. O has 8 Rb at 2.88 Å [ORb₈ cube]. The shortest Rb–Rb distance is 3.32 Å.", "Formation energy: −0.931 eV per atom, from bcc Rb (space group Im-3m) and O₂ molecules.", "Magnetism: no moments.", "r²SCAN had relaxed the crystal to 25.59 Å³ per atom.", "Band gap (HSEsol): 2.78 eV, indirect, from X to Γ. The least direct gap is 3.55 eV, at Γ. On this structure r²SCAN's gap is 1.97 eV, and its least direct gap is 2.70 eV."]}, "run_times": {"this_calculation": ["r²SCAN single point, 4 runs (3 atoms): from 2 s (4×4×4 k-mesh) to 7 s (8×8×8 k-mesh) on 4 vCPUs, summing to 16 s.", "r²SCAN relaxation (3 atoms, 5×5×5 k-mesh, 5 steps): 4 s on 4 vCPUs (Intel Xeon).", "HSEsol relaxation (3 atoms, 4×4×4 k-mesh, 4 steps): 6 s on 16 vCPUs (AMD EPYC).", "r²SCAN single point with band energies, 2 runs (3 atoms, 5×5×5 k-mesh): 3 s (bands at 47 k-points) and 5 s (bands at 11 k-points) on 4 vCPUs.", "HSEsol single point with band energies (3 atoms, 5×5×5 k-mesh, bands at 2 k-points): 4 s on 16 vCPUs (AMD EPYC).", "Together these used 4.5 vCPU-minutes."]}}